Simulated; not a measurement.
{"series": "PtF6* → PtF5* + F* on PtSi(011)", "what_changes": "the layer that covers the face", "about": "These values are gathered from the members' own records, and the series may have further members that aren't given here. A pair of members is compared in the methods that have both. The methods disagree on it if two put it in opposite orders, each by more than any stated margin, and it's otherwise too close to tell if one is within that margin. Signs are counted likewise. A percentage is null where the mean size is within the margin. Agreement between methods doesn't show that they're right.", "quantities": [{"quantity": "the top above the free molecule, in eV", "methods_and_checks": ["Plane-wave PAW DFT. rev-vdW-DF2 made the structures and vibrations, from starts that learned potentials proposed, and r²SCAN+rVV10, optB88-vdW and RPBE are single points on those structures. optB88-vdW is close kin to rev-vdW-DF2, so their agreement shows little. RPBE has no dispersion, so it binds large fragments too weakly, to the slab and to each other. A star marks what is adsorbed. Energies are electronic, with no zero-point energy unless they say so. PET-MAD ran with D3 dispersion. A covered cell keeps its whole layer, and no barrier to getting through that is counted. Against 15 barriers of small molecules on Ru, Rh, Ir and NiAl, derived from measurements (three are those of functionals that match molecular beams, one of them RPBE), the mean absolute error was 0.41 eV (46% of the mean size) in rev-vdW-DF2, 0.50 (55%) in r²SCAN+rVV10, 0.35 (39%) in optB88-vdW and 0.16 (18%) in RPBE. On average rev-vdW-DF2 put the 7 from the gas 0.56 eV (77%) too low, the 5 splittings on the surface 0.29 eV (31%) too low and the 3 recombinations 0.28 eV (22%) too high. In rev-vdW-DF2, 29 differences between them of over 0.2 eV (0.87 on average) were 58% off, and 86% had the right sign. So rev-vdW-DF2 missed our pass mark (0.2 eV and 25%, with differences under 50% off and 85% right in sign). RPBE met it. Trends between faces are barely tested. No measured case had a halogen, a precursor or a large ligand, or was on Mo or a silicide. That check is of clean faces. Among spectators only two values were checked, water's binding among O on Ru and CO's barrier to burning among O on Rh (with 0.44 of a layer, against the measured 0.5), and the mean absolute error was 0.18 eV (20% of the mean size) in rev-vdW-DF2, 0.33 (37%) in r²SCAN+rVV10, 0.18 (21%) in optB88-vdW and 0.27 (30%) in RPBE. These are too few for a pass."], "members": [{"member": "none", "rev-vdW-DF2": -6.39, "r²SCAN+rVV10": -7.18, "optB88-vdW": -6.61, "RPBE": -5.54}, {"member": "H*, 4 in the cell, or 2.5 a nm²", "note": "Its own record lists doubts.", "rev-vdW-DF2": -6.42, "r²SCAN+rVV10": -7.22, "optB88-vdW": -6.65, "RPBE": -5.58}, {"member": "CH3*, 6 in the cell, or 3.8 a nm²", "note": "On the lowest proposed path DFT found no saddle, and its start relaxed straight to the products. Its own record lists doubts.", "r²SCAN+rVV10": -7.8, "optB88-vdW": -7.2, "RPBE": -5.88}, {"member": "N(CH3)2*, 6 in the cell, or 3.8 a nm²", "note": "On the lowest proposed path DFT found no saddle, and its start relaxed straight to the products. Its own record lists doubts.", "r²SCAN+rVV10": -8.14, "optB88-vdW": -7.51, "RPBE": -5.7}, {"member": "F*, 8 in the cell, or 5.1 a nm²", "note": "Its own record lists doubts. ", "rev-vdW-DF2": -3.54, "r²SCAN+rVV10": -4.14, "optB88-vdW": -3.97, "RPBE": -2.32}, {"member": "Cl*, 9 in the cell, or 5.7 a nm²", "note": "On the lowest proposed path DFT found no saddle, and its start relaxed straight to the products. Its own record lists doubts. ", "r²SCAN+rVV10": -4.88, "optB88-vdW": -4.58, "RPBE": -2.52}, {"member": "I*, 9 in the cell, or 5.7 a nm²", "note": "On the lowest proposed path DFT found no saddle, and its start relaxed straight to the products. Its own record lists doubts. ", "r²SCAN+rVV10": -4.89, "optB88-vdW": -4.68, "RPBE": -2.42}, {"member": "Si*, 25 in the cell, or 15.8 a nm²", "note": "On the lowest proposed path DFT found no saddle, and its start relaxed straight to the products. Its own record lists doubts. ", "r²SCAN+rVV10": -8.03, "optB88-vdW": -7.7, "RPBE": -6.17}, {"member": "Pt*, 28 in the cell, or 17.7 a nm²", "note": "Its own record lists doubts.", "rev-vdW-DF2": -2.89, "r²SCAN+rVV10": -3.53, "optB88-vdW": -3.24, "RPBE": -1.7}]}]}